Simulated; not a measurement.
{"formula": "PaP2", "space_group": "P4/nmm", "property": "surface energy and work function", "of": {"face": "(1 0 1)", "termination": "P, with P at 0.48 Å and Pa at 1.25 Å beneath it as cut"}, "method": {"name": "r²SCAN on a slab", "program": "dft", "known_error": "In our r²SCAN tests, work functions were 0.2 eV too low on average and up to 0.7 (37 faces of 16 crystals), and five elements' mean surface energies within 21% of measurement; compounds' are untested."}, "notes": ["The slab has no spin, so any moment that Pa would take up at the face is left out.", "The surface stress is rough: in our test on one face of a metal, it went from 0.8 to 1.9 N/m with the mesh and the thickness.", "The cut breaks 17.7 Pa–P (2.81 to 2.92 Å) and 5.9 P–P (2.73 Å) bonds per nm², for the two new faces together.", "The slab is bare and stoichiometric. A learned potential (PET-OMat) chose its cut and starting positions, from which r²SCAN relaxed it. A reconstruction may have been missed, and no other thickness was tried.", "The values leave out spin–orbit coupling.", "The remaining notes are on the crystal's structure and ground state.", "A real form can lie above another if it is made at high pressure or temperature. DFT can also misrank two forms, as r²SCAN puts rutile above anatase, and hcp Co above bcc.", "Few compounds of Pa have been made, so a missing competing phase is likelier than usual.", "DFT can miss strong correlation in the 5f bands of protactinium, so the real states at the Fermi level may be quite different."], "values": {"surface_energy_J_per_m2": 1.2, "work_function_eV": 4.69, "tensile_surface_stress_averaged_over_directions_N_per_m": 1.0, "outer_atoms_move_out_from_slab_middle_A": {"P": -0.1}}, "structure": {"origin_choice": 2, "cell": {"a": 3.859, "c": 7.883}, "sites": [["Pa", "2c", 0.25, 0.25, 0.278], ["P", "2a", 0.75, 0.25, 0], ["P", "2c", 0.25, 0.25, 0.6385]], "relaxed_in": "r²SCAN", "starting_structure": "a calculated one from the Materials Project", "slab": {"atoms": 30, "thickness_A": 17.3, "surface_cell": {"a": 3.86, "b": 8.78, "gamma": 90.0}}}, "ground_state": {"method": "r²SCAN", "program": "dft", "energy_above_hull_meV_per_atom": 6, "magnetic_order": "none"}, "notes_on_the_results": {"notes": ["The remaining notes are on the crystal's structure and ground state.", "The crystal lies 6 meV per atom above another structure of this formula, one built by analogy with a form of UP₂, in space group I4mm."]}, "run_times": {"this_property": ["The learned potential PET-OMat, first guess at the structure, which DFT may not use (6 atoms): 9 s on 4 vCPUs (AMD EPYC).", "The learned potential PET-OMat, screening and relaxations of candidate slabs, 3 runs (at most 112 atoms): from 68 s (1 face) to 2.4 min (12 faces) on 16 vCPUs (AMD EPYC), summing to 4.7 min.", "r²SCAN relaxation in a fixed cell, 4 runs (cell with vacuum): from 11 s (12 atoms, 100 k-points, 4 steps) to 93 s (48 atoms, 30 k-points, 8 steps) on 16 vCPUs (AMD EPYC), summing to 3.2 min.", "r²SCAN single point, 4 runs: from 18 s (6 atoms, 1,764 k-points) to 47 s (6 atoms, 1,862 k-points) on 4 vCPUs (AMD EPYC), summing to 2.0 min.", "r²SCAN single point, 4 runs: from 24 s (12 atoms, 952 k-points) to 1.7 min (48 atoms, 56 k-points, cell with vacuum) on 16 vCPUs (AMD EPYC), summing to 3.4 min.", "Together these used 3.1 vCPU-hours.", "These runs were for 4 cuts of its faces together."]}}